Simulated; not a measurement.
{"series": "O K edges: added H atoms in amorphous In–Ga–Zn oxide (In:Ga:Zn = 3:1:1)", "what_changes": "the site", "about": "These values are gathered from the members' own records, and the series may have further members that aren't given here. A pair of members is compared in the methods that have both. The methods disagree on it if two put it in opposite orders, each by more than any stated margin, and it's otherwise too close to tell if one is within that margin. Signs are counted likewise. A percentage is null where the mean size is within the margin. Agreement between methods doesn't show that they're right.", "quantities": [{"quantity": "the edge of a hydroxyl's O at charge +1, in eV", "methods_and_checks": ["Plane-wave PAW DFT in VASP 6.6.1, with the potentials In_d, Ga_d_GW, Zn, O and H, at 450 eV, in a periodic amorphous cell of about 72 metal atoms, made self-consistent at the one k-point (¼, ¼, ¼). Each run begins with a rough one in PBEsol, which in a charged cell gives a BRMIX warning, as it starts from neutral atoms. Every run is a single point at a structure that r²SCAN relaxed in our DFT code, in a cell that a learned potential had quenched. A defect's structure is a minimum from a search about one site. It needn't be the lowest there, nor its charge the stable one. The cell has one defect for about 100 O, and a uniform background cancels any charge. Its O are matched to the perfect film's by the least movement, which also names any vacant site, and a distance from the defect is from the nearest of that site and its H. The O K edge is the absorption of X-rays by one O's 1s electron, in the dipole approximation, as the mean of three polarisations. The cell is made self-consistent, without spin, with a whole 1s electron or half of one taken from that O and from the cell, in the meta-GGA r²SCAN or LAK. With that density held, the empty levels are found at four special k-points. A line's energy is its level, plus the cost in total energy of the whole hole in the same functional, plus one constant for each method, which puts crystalline ZnO's highest peak at 537.6 eV, the median of seven published spectra, which span 1.1 eV. Lines are Gaussians, 1 eV wide at half height, and there are no vibrations or excitations of a second electron. Everything is for 528 to 548 eV. The edge is where the cross-section first reaches 0.25 Mb, the mean energy is weighted by it, and a peak is a maximum that stands out by 3% of the highest. An initial-state shift is the depth of r²SCAN's 1s level with no hole, less the mean in the perfect cell. For that, the levels of the half of the atoms that lie furthest from the defect are aligned with the perfect cell's. The O is the hydroxyl's, or at a vacancy the one within 4 Å whose level the vacancy changes most, up or down. It's compared with the O at the same site of the perfect film. A film's spectrum would be the mean over all its O. The initial-state shifts aren't corrected for the charged defect's periodic images or background. In, Ga and Zn count as bonded to O within 2.65, 2.35 and 2.5 Å, and to H within 2.45, 2.2 and 2.25, and H to O within 1.3. At three sites in r²SCAN with a whole hole, a 3×3×3 mesh in place of the four k-points changed the cross-section by 1% on average, and moved the edge and peaks by at most 0.1 eV, though a faint peak can come or go. No larger cell was tried, and no second code has repeated a spectrum. Six measured peaks of crystalline β-Ga₂O₃, In₂O₃ and Mg(OH)₂ were compared with our nearest ones. On the scale that we had fixed beforehand, from the highest peaks of ZnO and MgO, r²SCAN's with a whole hole were 1.0 eV off on average, or 30% of the peaks' spacing, which misses our bar of 15%. That matched different peaks of MgO, so after seeing the spectra we set the scale here on ZnO alone. On it the miss is 0.5 eV (15%) with a whole hole in either functional, which is no fresh test. Half a hole does as well on the oxides, but gives no separate first peak in the hydroxide. The heights weren't checked, and we found no measured spectrum of a film like these or of a defect."], "members": [{"member": "cell 1, site 112, O 82 (In2)", "r²SCAN, whole hole": 532.84, "r²SCAN, half a hole": 532.7, "LAK, whole hole": 532.97}, {"member": "cell 1, site 124, O 142 (In2Zn)", "r²SCAN, whole hole": 533.25, "r²SCAN, half a hole": 533.42, "LAK, whole hole": 533.26}, {"member": "cell 1, site 127, O 102 (In3)", "r²SCAN, whole hole": 533.44, "r²SCAN, half a hole": 533.44, "LAK, whole hole": 533.47}, {"member": "cell 1, site 95, O 133 (GaZn)", "note": "Its form lies over another that a wider search found at its site.", "r²SCAN, whole hole": 533.86, "r²SCAN, half a hole": 534.1, "LAK, whole hole": 533.79}, {"member": "cell 2, site 106, O 106 (In3)", "r²SCAN, whole hole": 534.0, "r²SCAN, half a hole": 534.1, "LAK, whole hole": 534.08}, {"member": "cell 2, site 159, O 141 (In2Zn)", "note": "Its form leaves a lasting rearrangement of the film.", "r²SCAN, whole hole": 533.23, "r²SCAN, half a hole": 533.23, "LAK, whole hole": 533.26}, {"member": "cell 2, site 160, O 113 (In3)", "r²SCAN, whole hole": 533.15, "r²SCAN, half a hole": 533.1, "LAK, whole hole": 533.1}, {"member": "cell 2, site 72, O 124 (InGa)", "note": "Its form lies over another that a wider search found at its site.", "r²SCAN, whole hole": 532.61, "r²SCAN, half a hole": 532.99, "LAK, whole hole": 532.31}, {"member": "cell 3, site 118, O 114 (In3Zn)", "r²SCAN, whole hole": 533.41, "r²SCAN, half a hole": 533.62, "LAK, whole hole": 533.44}, {"member": "cell 3, site 136, O 90 (In3)", "r²SCAN, whole hole": 533.28, "r²SCAN, half a hole": 533.21, "LAK, whole hole": 533.32}, {"member": "cell 3, site 154, O 120 (In3)", "r²SCAN, whole hole": 533.12, "r²SCAN, half a hole": 533.35, "LAK, whole hole": 533.0}, {"member": "cell 3, site 71, O 144 (InZn)", "r²SCAN, whole hole": 533.09, "r²SCAN, half a hole": 533.09, "LAK, whole hole": 533.14}, {"member": "cell 4, site 114, O 121 (In2Ga)", "r²SCAN, whole hole": 533.59, "r²SCAN, half a hole": 533.53, "LAK, whole hole": 533.62}, {"member": "cell 4, site 144, O 144 (InZn2)", "r²SCAN, whole hole": 532.96, "r²SCAN, half a hole": 532.76, "LAK, whole hole": 532.97}, {"member": "cell 4, site 160, O 82 (In2)", "r²SCAN, whole hole": 532.79, "r²SCAN, half a hole": 532.75, "LAK, whole hole": 532.88}, {"member": "cell 4, site 93, O 101 (In3)", "r²SCAN, whole hole": 533.18, "r²SCAN, half a hole": 533.08, "LAK, whole hole": 533.27}, {"member": "cell 5, site 107, O 104 (In2Zn)", "note": "Its form leaves a lasting rearrangement of the film. Its form lies over another that a wider search found at its site. Its form relaxes to another structure in HSE06.", "r²SCAN, whole hole": 533.5, "r²SCAN, half a hole": 533.41, "LAK, whole hole": 533.6}, {"member": "cell 5, site 117, O 70 (InZn)", "r²SCAN, whole hole": 533.47, "r²SCAN, half a hole": 533.72, "LAK, whole hole": 533.48}, {"member": "cell 5, site 126, O 126 (In3)", "r²SCAN, whole hole": 533.17, "r²SCAN, half a hole": 533.14, "LAK, whole hole": 533.28}, {"member": "cell 5, site 99, O 99 (In3)", "r²SCAN, whole hole": 532.64, "r²SCAN, half a hole": 532.51, "LAK, whole hole": 532.69}, {"member": "cell 6, site 152, O 152 (InZn2)", "r²SCAN, whole hole": 533.85, "r²SCAN, half a hole": 533.88, "LAK, whole hole": 533.83}, {"member": "cell 6, site 158, O 90 (In3)", "r²SCAN, whole hole": 533.23, "r²SCAN, half a hole": 533.1, "LAK, whole hole": 533.33}, {"member": "cell 6, site 71, O 71 (InGaZn)", "r²SCAN, whole hole": 533.68, "r²SCAN, half a hole": 533.88, "LAK, whole hole": 533.75}, {"member": "cell 6, site 84, O 106 (In3)", "r²SCAN, whole hole": 532.71, "r²SCAN, half a hole": 532.63, "LAK, whole hole": 532.79}, {"member": "cell 7, site 113, O 87 (In2Ga)", "r²SCAN, whole hole": 533.3, "r²SCAN, half a hole": 533.12, "LAK, whole hole": 533.36}, {"member": "cell 7, site 115, O 95 (In3)", "note": "Its form leaves a lasting rearrangement of the film.", "r²SCAN, whole hole": 533.64, "r²SCAN, half a hole": 533.79, "LAK, whole hole": 533.66}, {"member": "cell 7, site 124, O 134 (InGaZn)", "r²SCAN, whole hole": 533.93, "r²SCAN, half a hole": 534.13, "LAK, whole hole": 533.99}, {"member": "cell 7, site 151, O 157 (In3)", "note": "Its form leaves a lasting rearrangement of the film.", "r²SCAN, whole hole": 533.64, "r²SCAN, half a hole": 533.57, "LAK, whole hole": 533.66}, {"member": "cell 8, site 108, O 115 (In2Zn)", "note": "Its form leaves a lasting rearrangement of the film.", "r²SCAN, whole hole": 533.23, "r²SCAN, half a hole": 533.43, "LAK, whole hole": 533.22}, {"member": "cell 8, site 110, O 89 (In2Zn)", "r²SCAN, whole hole": 533.09, "r²SCAN, half a hole": 533.12, "LAK, whole hole": 533.16}, {"member": "cell 8, site 123, O 83 (In3)", "r²SCAN, whole hole": 532.99, "r²SCAN, half a hole": 533.05, "LAK, whole hole": 532.98}, {"member": "cell 8, site 148, O 148 (InGa2)", "r²SCAN, whole hole": 533.75, "r²SCAN, half a hole": 533.89, "LAK, whole hole": 533.84}], "agreement": {"margin": 0.1, "all methods": {"on_each_member's_sign": {"agree": 32, "disagree": 0}, "on_each_pair's_order": {"agree": 366, "disagree": 19, "too_close_to_tell": 111}}, "r²SCAN, half a hole against r²SCAN, whole hole": {"on_each_member's_sign": {"agree": 32, "disagree": 0}, "on_each_pair's_order": {"agree": 380, "disagree": 9, "too_close_to_tell": 107}, "mean_difference": 0.0381, "mean_absolute_difference_as_percent_of_the_mean_size": 0.0, "mean_absolute_difference_in_changes_between_members_as_percent_of_their_mean_size": 39.4}, "LAK, whole hole against r²SCAN, whole hole": {"on_each_member's_sign": {"agree": 32, "disagree": 0}, "on_each_pair's_order": {"agree": 406, "disagree": 0, "too_close_to_tell": 90}, "mean_difference": 0.0275, "mean_absolute_difference_as_percent_of_the_mean_size": 0.0, "mean_absolute_difference_in_changes_between_members_as_percent_of_their_mean_size": 18.1}}}, {"quantity": "the mean energy of a hydroxyl's O at charge +1, in eV", "methods_and_checks": ["Plane-wave PAW DFT in VASP 6.6.1, with the potentials In_d, Ga_d_GW, Zn, O and H, at 450 eV, in a periodic amorphous cell of about 72 metal atoms, made self-consistent at the one k-point (¼, ¼, ¼). Each run begins with a rough one in PBEsol, which in a charged cell gives a BRMIX warning, as it starts from neutral atoms. Every run is a single point at a structure that r²SCAN relaxed in our DFT code, in a cell that a learned potential had quenched. A defect's structure is a minimum from a search about one site. It needn't be the lowest there, nor its charge the stable one. The cell has one defect for about 100 O, and a uniform background cancels any charge. Its O are matched to the perfect film's by the least movement, which also names any vacant site, and a distance from the defect is from the nearest of that site and its H. The O K edge is the absorption of X-rays by one O's 1s electron, in the dipole approximation, as the mean of three polarisations. The cell is made self-consistent, without spin, with a whole 1s electron or half of one taken from that O and from the cell, in the meta-GGA r²SCAN or LAK. With that density held, the empty levels are found at four special k-points. A line's energy is its level, plus the cost in total energy of the whole hole in the same functional, plus one constant for each method, which puts crystalline ZnO's highest peak at 537.6 eV, the median of seven published spectra, which span 1.1 eV. Lines are Gaussians, 1 eV wide at half height, and there are no vibrations or excitations of a second electron. Everything is for 528 to 548 eV. The edge is where the cross-section first reaches 0.25 Mb, the mean energy is weighted by it, and a peak is a maximum that stands out by 3% of the highest. An initial-state shift is the depth of r²SCAN's 1s level with no hole, less the mean in the perfect cell. For that, the levels of the half of the atoms that lie furthest from the defect are aligned with the perfect cell's. The O is the hydroxyl's, or at a vacancy the one within 4 Å whose level the vacancy changes most, up or down. It's compared with the O at the same site of the perfect film. A film's spectrum would be the mean over all its O. The initial-state shifts aren't corrected for the charged defect's periodic images or background. In, Ga and Zn count as bonded to O within 2.65, 2.35 and 2.5 Å, and to H within 2.45, 2.2 and 2.25, and H to O within 1.3. At three sites in r²SCAN with a whole hole, a 3×3×3 mesh in place of the four k-points changed the cross-section by 1% on average, and moved the edge and peaks by at most 0.1 eV, though a faint peak can come or go. No larger cell was tried, and no second code has repeated a spectrum. Six measured peaks of crystalline β-Ga₂O₃, In₂O₃ and Mg(OH)₂ were compared with our nearest ones. On the scale that we had fixed beforehand, from the highest peaks of ZnO and MgO, r²SCAN's with a whole hole were 1.0 eV off on average, or 30% of the peaks' spacing, which misses our bar of 15%. That matched different peaks of MgO, so after seeing the spectra we set the scale here on ZnO alone. On it the miss is 0.5 eV (15%) with a whole hole in either functional, which is no fresh test. Half a hole does as well on the oxides, but gives no separate first peak in the hydroxide. The heights weren't checked, and we found no measured spectrum of a film like these or of a defect."], "members": [{"member": "cell 1, site 112, O 82 (In2)", "r²SCAN, whole hole": 539.5, "r²SCAN, half a hole": 540.02, "LAK, whole hole": 539.54}, {"member": "cell 1, site 124, O 142 (In2Zn)", "r²SCAN, whole hole": 539.27, "r²SCAN, half a hole": 539.88, "LAK, whole hole": 539.24}, {"member": "cell 1, site 127, O 102 (In3)", "r²SCAN, whole hole": 539.07, "r²SCAN, half a hole": 539.69, "LAK, whole hole": 539.07}, {"member": "cell 1, site 95, O 133 (GaZn)", "note": "Its form lies over another that a wider search found at its site.", "r²SCAN, whole hole": 539.23, "r²SCAN, half a hole": 539.99, "LAK, whole hole": 539.19}, {"member": "cell 2, site 106, O 106 (In3)", "r²SCAN, whole hole": 539.43, "r²SCAN, half a hole": 540.15, "LAK, whole hole": 539.44}, {"member": "cell 2, site 159, O 141 (In2Zn)", "note": "Its form leaves a lasting rearrangement of the film.", "r²SCAN, whole hole": 539.57, "r²SCAN, half a hole": 540.2, "LAK, whole hole": 539.56}, {"member": "cell 2, site 160, O 113 (In3)", "r²SCAN, whole hole": 539.29, "r²SCAN, half a hole": 539.85, "LAK, whole hole": 539.22}, {"member": "cell 2, site 72, O 124 (InGa)", "note": "Its form lies over another that a wider search found at its site.", "r²SCAN, whole hole": 538.98, "r²SCAN, half a hole": 539.64, "LAK, whole hole": 538.94}, {"member": "cell 3, site 118, O 114 (In3Zn)", "r²SCAN, whole hole": 539.07, "r²SCAN, half a hole": 539.8, "LAK, whole hole": 539.08}, {"member": "cell 3, site 136, O 90 (In3)", "r²SCAN, whole hole": 539.12, "r²SCAN, half a hole": 539.75, "LAK, whole hole": 539.1}, {"member": "cell 3, site 154, O 120 (In3)", "r²SCAN, whole hole": 538.78, "r²SCAN, half a hole": 539.45, "LAK, whole hole": 538.7}, {"member": "cell 3, site 71, O 144 (InZn)", "r²SCAN, whole hole": 539.44, "r²SCAN, half a hole": 540.09, "LAK, whole hole": 539.43}, {"member": "cell 4, site 114, O 121 (In2Ga)", "r²SCAN, whole hole": 539.19, "r²SCAN, half a hole": 539.86, "LAK, whole hole": 539.16}, {"member": "cell 4, site 144, O 144 (InZn2)", "r²SCAN, whole hole": 539.56, "r²SCAN, half a hole": 540.16, "LAK, whole hole": 539.56}, {"member": "cell 4, site 160, O 82 (In2)", "r²SCAN, whole hole": 539.0, "r²SCAN, half a hole": 539.5, "LAK, whole hole": 539.0}, {"member": "cell 4, site 93, O 101 (In3)", "r²SCAN, whole hole": 539.01, "r²SCAN, half a hole": 539.58, "LAK, whole hole": 539.03}, {"member": "cell 5, site 107, O 104 (In2Zn)", "note": "Its form leaves a lasting rearrangement of the film. Its form lies over another that a wider search found at its site. Its form relaxes to another structure in HSE06.", "r²SCAN, whole hole": 539.17, "r²SCAN, half a hole": 539.81, "LAK, whole hole": 539.19}, {"member": "cell 5, site 117, O 70 (InZn)", "r²SCAN, whole hole": 539.28, "r²SCAN, half a hole": 539.99, "LAK, whole hole": 539.22}, {"member": "cell 5, site 126, O 126 (In3)", "r²SCAN, whole hole": 539.43, "r²SCAN, half a hole": 540.04, "LAK, whole hole": 539.48}, {"member": "cell 5, site 99, O 99 (In3)", "r²SCAN, whole hole": 539.45, "r²SCAN, half a hole": 539.89, "LAK, whole hole": 539.5}, {"member": "cell 6, site 152, O 152 (InZn2)", "r²SCAN, whole hole": 539.64, "r²SCAN, half a hole": 540.37, "LAK, whole hole": 539.62}, {"member": "cell 6, site 158, O 90 (In3)", "r²SCAN, whole hole": 539.5, "r²SCAN, half a hole": 540.06, "LAK, whole hole": 539.52}, {"member": "cell 6, site 71, O 71 (InGaZn)", "r²SCAN, whole hole": 539.94, "r²SCAN, half a hole": 540.58, "LAK, whole hole": 539.98}, {"member": "cell 6, site 84, O 106 (In3)", "r²SCAN, whole hole": 539.12, "r²SCAN, half a hole": 539.69, "LAK, whole hole": 539.14}, {"member": "cell 7, site 113, O 87 (In2Ga)", "r²SCAN, whole hole": 539.46, "r²SCAN, half a hole": 540.12, "LAK, whole hole": 539.46}, {"member": "cell 7, site 115, O 95 (In3)", "note": "Its form leaves a lasting rearrangement of the film.", "r²SCAN, whole hole": 539.04, "r²SCAN, half a hole": 539.73, "LAK, whole hole": 539.04}, {"member": "cell 7, site 124, O 134 (InGaZn)", "r²SCAN, whole hole": 539.66, "r²SCAN, half a hole": 540.38, "LAK, whole hole": 539.65}, {"member": "cell 7, site 151, O 157 (In3)", "note": "Its form leaves a lasting rearrangement of the film.", "r²SCAN, whole hole": 539.85, "r²SCAN, half a hole": 540.51, "LAK, whole hole": 539.85}, {"member": "cell 8, site 108, O 115 (In2Zn)", "note": "Its form leaves a lasting rearrangement of the film.", "r²SCAN, whole hole": 539.53, "r²SCAN, half a hole": 540.14, "LAK, whole hole": 539.49}, {"member": "cell 8, site 110, O 89 (In2Zn)", "r²SCAN, whole hole": 539.28, "r²SCAN, half a hole": 539.94, "LAK, whole hole": 539.3}, {"member": "cell 8, site 123, O 83 (In3)", "r²SCAN, whole hole": 539.24, "r²SCAN, half a hole": 539.88, "LAK, whole hole": 539.21}, {"member": "cell 8, site 148, O 148 (InGa2)", "r²SCAN, whole hole": 539.41, "r²SCAN, half a hole": 540.07, "LAK, whole hole": 539.44}], "agreement": {"margin": 0.1, "all methods": {"on_each_member's_sign": {"agree": 32, "disagree": 0}, "on_each_pair's_order": {"agree": 342, "disagree": 0, "too_close_to_tell": 154}}, "r²SCAN, half a hole against r²SCAN, whole hole": {"on_each_member's_sign": {"agree": 32, "disagree": 0}, "on_each_pair's_order": {"agree": 358, "disagree": 0, "too_close_to_tell": 138}, "mean_difference": 0.634, "mean_absolute_difference_as_percent_of_the_mean_size": 0.1, "mean_absolute_difference_in_changes_between_members_as_percent_of_their_mean_size": 26.3}, "LAK, whole hole against r²SCAN, whole hole": {"on_each_member's_sign": {"agree": 32, "disagree": 0}, "on_each_pair's_order": {"agree": 374, "disagree": 0, "too_close_to_tell": 122}, "mean_difference": -0.005, "mean_absolute_difference_as_percent_of_the_mean_size": 0.0, "mean_absolute_difference_in_changes_between_members_as_percent_of_their_mean_size": 12.6}}}, {"quantity": "the change from the perfect film in the edge of a hydroxyl's O at charge +1, in eV", "methods_and_checks": ["Plane-wave PAW DFT in VASP 6.6.1, with the potentials In_d, Ga_d_GW, Zn, O and H, at 450 eV, in a periodic amorphous cell of about 72 metal atoms, made self-consistent at the one k-point (¼, ¼, ¼). Each run begins with a rough one in PBEsol, which in a charged cell gives a BRMIX warning, as it starts from neutral atoms. Every run is a single point at a structure that r²SCAN relaxed in our DFT code, in a cell that a learned potential had quenched. A defect's structure is a minimum from a search about one site. It needn't be the lowest there, nor its charge the stable one. The cell has one defect for about 100 O, and a uniform background cancels any charge. Its O are matched to the perfect film's by the least movement, which also names any vacant site, and a distance from the defect is from the nearest of that site and its H. The O K edge is the absorption of X-rays by one O's 1s electron, in the dipole approximation, as the mean of three polarisations. The cell is made self-consistent, without spin, with a whole 1s electron or half of one taken from that O and from the cell, in the meta-GGA r²SCAN or LAK. With that density held, the empty levels are found at four special k-points. A line's energy is its level, plus the cost in total energy of the whole hole in the same functional, plus one constant for each method, which puts crystalline ZnO's highest peak at 537.6 eV, the median of seven published spectra, which span 1.1 eV. Lines are Gaussians, 1 eV wide at half height, and there are no vibrations or excitations of a second electron. Everything is for 528 to 548 eV. The edge is where the cross-section first reaches 0.25 Mb, the mean energy is weighted by it, and a peak is a maximum that stands out by 3% of the highest. An initial-state shift is the depth of r²SCAN's 1s level with no hole, less the mean in the perfect cell. For that, the levels of the half of the atoms that lie furthest from the defect are aligned with the perfect cell's. The O is the hydroxyl's, or at a vacancy the one within 4 Å whose level the vacancy changes most, up or down. It's compared with the O at the same site of the perfect film. A film's spectrum would be the mean over all its O. The initial-state shifts aren't corrected for the charged defect's periodic images or background. In, Ga and Zn count as bonded to O within 2.65, 2.35 and 2.5 Å, and to H within 2.45, 2.2 and 2.25, and H to O within 1.3. At three sites in r²SCAN with a whole hole, a 3×3×3 mesh in place of the four k-points changed the cross-section by 1% on average, and moved the edge and peaks by at most 0.1 eV, though a faint peak can come or go. No larger cell was tried, and no second code has repeated a spectrum. Six measured peaks of crystalline β-Ga₂O₃, In₂O₃ and Mg(OH)₂ were compared with our nearest ones. On the scale that we had fixed beforehand, from the highest peaks of ZnO and MgO, r²SCAN's with a whole hole were 1.0 eV off on average, or 30% of the peaks' spacing, which misses our bar of 15%. That matched different peaks of MgO, so after seeing the spectra we set the scale here on ZnO alone. On it the miss is 0.5 eV (15%) with a whole hole in either functional, which is no fresh test. Half a hole does as well on the oxides, but gives no separate first peak in the hydroxide. The heights weren't checked, and we found no measured spectrum of a film like these or of a defect."], "members": [{"member": "cell 1, site 112, O 82 (In2)", "r²SCAN, whole hole": 1.83, "r²SCAN, half a hole": 1.87, "LAK, whole hole": 1.96}, {"member": "cell 1, site 124, O 142 (In2Zn)", "r²SCAN, whole hole": 2.22, "r²SCAN, half a hole": 2.49, "LAK, whole hole": 2.27}, {"member": "cell 1, site 127, O 102 (In3)", "r²SCAN, whole hole": 1.67, "r²SCAN, half a hole": 1.89, "LAK, whole hole": 1.73}, {"member": "cell 1, site 95, O 133 (GaZn)", "note": "Its form lies over another that a wider search found at its site.", "r²SCAN, whole hole": 1.72, "r²SCAN, half a hole": 2.02, "LAK, whole hole": 1.74}, {"member": "cell 2, site 106, O 106 (In3)", "r²SCAN, whole hole": 2.43, "r²SCAN, half a hole": 2.67, "LAK, whole hole": 2.47}, {"member": "cell 2, site 159, O 141 (In2Zn)", "note": "Its form leaves a lasting rearrangement of the film.", "r²SCAN, whole hole": 2.33, "r²SCAN, half a hole": 2.57, "LAK, whole hole": 2.41}, {"member": "cell 2, site 160, O 113 (In3)", "r²SCAN, whole hole": 2.33, "r²SCAN, half a hole": 2.41, "LAK, whole hole": 2.43}, {"member": "cell 2, site 72, O 124 (InGa)", "note": "Its form lies over another that a wider search found at its site.", "r²SCAN, whole hole": 1.34, "r²SCAN, half a hole": 1.83, "LAK, whole hole": 1.12}, {"member": "cell 3, site 118, O 114 (In3Zn)", "r²SCAN, whole hole": 2.2, "r²SCAN, half a hole": 2.54, "LAK, whole hole": 2.23}, {"member": "cell 3, site 136, O 90 (In3)", "r²SCAN, whole hole": 2.05, "r²SCAN, half a hole": 2.04, "LAK, whole hole": 2.16}, {"member": "cell 3, site 154, O 120 (In3)", "r²SCAN, whole hole": 1.82, "r²SCAN, half a hole": 2.1, "LAK, whole hole": 1.72}, {"member": "cell 3, site 71, O 144 (InZn)", "r²SCAN, whole hole": 0.93, "r²SCAN, half a hole": 1.08, "LAK, whole hole": 1.02}, {"member": "cell 4, site 114, O 121 (In2Ga)", "r²SCAN, whole hole": 1.92, "r²SCAN, half a hole": 1.99, "LAK, whole hole": 2.02}, {"member": "cell 4, site 144, O 144 (InZn2)", "r²SCAN, whole hole": 1.69, "r²SCAN, half a hole": 1.83, "LAK, whole hole": 1.8}, {"member": "cell 4, site 160, O 82 (In2)", "r²SCAN, whole hole": 2.12, "r²SCAN, half a hole": 2.2, "LAK, whole hole": 2.27}, {"member": "cell 4, site 93, O 101 (In3)", "r²SCAN, whole hole": 1.95, "r²SCAN, half a hole": 1.93, "LAK, whole hole": 2.07}, {"member": "cell 5, site 107, O 104 (In2Zn)", "note": "Its form leaves a lasting rearrangement of the film. Its form lies over another that a wider search found at its site. Its form relaxes to another structure in HSE06.", "r²SCAN, whole hole": 2.07, "r²SCAN, half a hole": 2.19, "LAK, whole hole": 2.2}, {"member": "cell 5, site 117, O 70 (InZn)", "r²SCAN, whole hole": 2.22, "r²SCAN, half a hole": 2.46, "LAK, whole hole": 2.31}, {"member": "cell 5, site 126, O 126 (In3)", "r²SCAN, whole hole": 1.82, "r²SCAN, half a hole": 1.91, "LAK, whole hole": 1.97}, {"member": "cell 5, site 99, O 99 (In3)", "r²SCAN, whole hole": 1.4, "r²SCAN, half a hole": 1.44, "LAK, whole hole": 1.55}, {"member": "cell 6, site 152, O 152 (InZn2)", "r²SCAN, whole hole": 2.07, "r²SCAN, half a hole": 2.2, "LAK, whole hole": 2.11}, {"member": "cell 6, site 158, O 90 (In3)", "r²SCAN, whole hole": 2.0, "r²SCAN, half a hole": 1.99, "LAK, whole hole": 2.12}, {"member": "cell 6, site 71, O 71 (InGaZn)", "r²SCAN, whole hole": 1.93, "r²SCAN, half a hole": 2.23, "LAK, whole hole": 2.02}, {"member": "cell 6, site 84, O 106 (In3)", "r²SCAN, whole hole": 1.82, "r²SCAN, half a hole": 1.89, "LAK, whole hole": 2.01}, {"member": "cell 7, site 113, O 87 (In2Ga)", "r²SCAN, whole hole": 1.93, "r²SCAN, half a hole": 1.89, "LAK, whole hole": 2.06}, {"member": "cell 7, site 115, O 95 (In3)", "note": "Its form leaves a lasting rearrangement of the film.", "r²SCAN, whole hole": 1.85, "r²SCAN, half a hole": 2.09, "LAK, whole hole": 1.91}, {"member": "cell 7, site 124, O 134 (InGaZn)", "r²SCAN, whole hole": 1.93, "r²SCAN, half a hole": 2.1, "LAK, whole hole": 2.07}, {"member": "cell 7, site 151, O 157 (In3)", "note": "Its form leaves a lasting rearrangement of the film.", "r²SCAN, whole hole": 2.31, "r²SCAN, half a hole": 2.41, "LAK, whole hole": 2.4}, {"member": "cell 8, site 108, O 115 (In2Zn)", "note": "Its form leaves a lasting rearrangement of the film.", "r²SCAN, whole hole": 1.25, "r²SCAN, half a hole": 1.61, "LAK, whole hole": 1.31}, {"member": "cell 8, site 110, O 89 (In2Zn)", "r²SCAN, whole hole": 1.74, "r²SCAN, half a hole": 1.99, "LAK, whole hole": 1.84}, {"member": "cell 8, site 123, O 83 (In3)", "r²SCAN, whole hole": 2.22, "r²SCAN, half a hole": 2.55, "LAK, whole hole": 2.23}, {"member": "cell 8, site 148, O 148 (InGa2)", "r²SCAN, whole hole": 1.73, "r²SCAN, half a hole": 1.91, "LAK, whole hole": 1.83}], "agreement": {"margin": 0.1, "all methods": {"on_each_member's_sign": {"agree": 32, "disagree": 0}, "on_each_pair's_order": {"agree": 314, "disagree": 24, "too_close_to_tell": 158}}, "r²SCAN, half a hole against r²SCAN, whole hole": {"on_each_member's_sign": {"agree": 32, "disagree": 0}, "on_each_pair's_order": {"agree": 334, "disagree": 10, "too_close_to_tell": 152}, "mean_difference": 0.171, "mean_absolute_difference_as_percent_of_the_mean_size": 9.3, "mean_absolute_difference_in_changes_between_members_as_percent_of_their_mean_size": 39.8}, "LAK, whole hole against r²SCAN, whole hole": {"on_each_member's_sign": {"agree": 32, "disagree": 0}, "on_each_pair's_order": {"agree": 380, "disagree": 0, "too_close_to_tell": 116}, "mean_difference": 0.0788, "mean_absolute_difference_as_percent_of_the_mean_size": 5.2, "mean_absolute_difference_in_changes_between_members_as_percent_of_their_mean_size": 20.2}}}, {"quantity": "the change from the perfect film in the mean energy of a hydroxyl's O at charge +1, in eV", "methods_and_checks": ["Plane-wave PAW DFT in VASP 6.6.1, with the potentials In_d, Ga_d_GW, Zn, O and H, at 450 eV, in a periodic amorphous cell of about 72 metal atoms, made self-consistent at the one k-point (¼, ¼, ¼). Each run begins with a rough one in PBEsol, which in a charged cell gives a BRMIX warning, as it starts from neutral atoms. Every run is a single point at a structure that r²SCAN relaxed in our DFT code, in a cell that a learned potential had quenched. A defect's structure is a minimum from a search about one site. It needn't be the lowest there, nor its charge the stable one. The cell has one defect for about 100 O, and a uniform background cancels any charge. Its O are matched to the perfect film's by the least movement, which also names any vacant site, and a distance from the defect is from the nearest of that site and its H. The O K edge is the absorption of X-rays by one O's 1s electron, in the dipole approximation, as the mean of three polarisations. The cell is made self-consistent, without spin, with a whole 1s electron or half of one taken from that O and from the cell, in the meta-GGA r²SCAN or LAK. With that density held, the empty levels are found at four special k-points. A line's energy is its level, plus the cost in total energy of the whole hole in the same functional, plus one constant for each method, which puts crystalline ZnO's highest peak at 537.6 eV, the median of seven published spectra, which span 1.1 eV. Lines are Gaussians, 1 eV wide at half height, and there are no vibrations or excitations of a second electron. Everything is for 528 to 548 eV. The edge is where the cross-section first reaches 0.25 Mb, the mean energy is weighted by it, and a peak is a maximum that stands out by 3% of the highest. An initial-state shift is the depth of r²SCAN's 1s level with no hole, less the mean in the perfect cell. For that, the levels of the half of the atoms that lie furthest from the defect are aligned with the perfect cell's. The O is the hydroxyl's, or at a vacancy the one within 4 Å whose level the vacancy changes most, up or down. It's compared with the O at the same site of the perfect film. A film's spectrum would be the mean over all its O. The initial-state shifts aren't corrected for the charged defect's periodic images or background. In, Ga and Zn count as bonded to O within 2.65, 2.35 and 2.5 Å, and to H within 2.45, 2.2 and 2.25, and H to O within 1.3. At three sites in r²SCAN with a whole hole, a 3×3×3 mesh in place of the four k-points changed the cross-section by 1% on average, and moved the edge and peaks by at most 0.1 eV, though a faint peak can come or go. No larger cell was tried, and no second code has repeated a spectrum. Six measured peaks of crystalline β-Ga₂O₃, In₂O₃ and Mg(OH)₂ were compared with our nearest ones. On the scale that we had fixed beforehand, from the highest peaks of ZnO and MgO, r²SCAN's with a whole hole were 1.0 eV off on average, or 30% of the peaks' spacing, which misses our bar of 15%. That matched different peaks of MgO, so after seeing the spectra we set the scale here on ZnO alone. On it the miss is 0.5 eV (15%) with a whole hole in either functional, which is no fresh test. Half a hole does as well on the oxides, but gives no separate first peak in the hydroxide. The heights weren't checked, and we found no measured spectrum of a film like these or of a defect."], "members": [{"member": "cell 1, site 112, O 82 (In2)", "r²SCAN, whole hole": 1.23, "r²SCAN, half a hole": 1.63, "LAK, whole hole": 1.24}, {"member": "cell 1, site 124, O 142 (In2Zn)", "r²SCAN, whole hole": 0.96, "r²SCAN, half a hole": 1.49, "LAK, whole hole": 1.02}, {"member": "cell 1, site 127, O 102 (In3)", "r²SCAN, whole hole": 0.73, "r²SCAN, half a hole": 1.14, "LAK, whole hole": 0.72}, {"member": "cell 1, site 95, O 133 (GaZn)", "note": "Its form lies over another that a wider search found at its site.", "r²SCAN, whole hole": 0.93, "r²SCAN, half a hole": 1.4, "LAK, whole hole": 0.93}, {"member": "cell 2, site 106, O 106 (In3)", "r²SCAN, whole hole": 1.07, "r²SCAN, half a hole": 1.53, "LAK, whole hole": 1.07}, {"member": "cell 2, site 159, O 141 (In2Zn)", "note": "Its form leaves a lasting rearrangement of the film.", "r²SCAN, whole hole": 1.06, "r²SCAN, half a hole": 1.56, "LAK, whole hole": 1.06}, {"member": "cell 2, site 160, O 113 (In3)", "r²SCAN, whole hole": 0.96, "r²SCAN, half a hole": 1.47, "LAK, whole hole": 0.94}, {"member": "cell 2, site 72, O 124 (InGa)", "note": "Its form lies over another that a wider search found at its site.", "r²SCAN, whole hole": 0.65, "r²SCAN, half a hole": 1.14, "LAK, whole hole": 0.63}, {"member": "cell 3, site 118, O 114 (In3Zn)", "r²SCAN, whole hole": 1.18, "r²SCAN, half a hole": 1.77, "LAK, whole hole": 1.18}, {"member": "cell 3, site 136, O 90 (In3)", "r²SCAN, whole hole": 0.96, "r²SCAN, half a hole": 1.46, "LAK, whole hole": 1.01}, {"member": "cell 3, site 154, O 120 (In3)", "r²SCAN, whole hole": 0.72, "r²SCAN, half a hole": 1.28, "LAK, whole hole": 0.71}, {"member": "cell 3, site 71, O 144 (InZn)", "r²SCAN, whole hole": 0.82, "r²SCAN, half a hole": 1.2, "LAK, whole hole": 0.83}, {"member": "cell 4, site 114, O 121 (In2Ga)", "r²SCAN, whole hole": 0.8, "r²SCAN, half a hole": 1.23, "LAK, whole hole": 0.81}, {"member": "cell 4, site 144, O 144 (InZn2)", "r²SCAN, whole hole": 1.04, "r²SCAN, half a hole": 1.48, "LAK, whole hole": 1.11}, {"member": "cell 4, site 160, O 82 (In2)", "r²SCAN, whole hole": 1.11, "r²SCAN, half a hole": 1.55, "LAK, whole hole": 1.13}, {"member": "cell 4, site 93, O 101 (In3)", "r²SCAN, whole hole": 1.26, "r²SCAN, half a hole": 1.68, "LAK, whole hole": 1.3}, {"member": "cell 5, site 107, O 104 (In2Zn)", "note": "Its form leaves a lasting rearrangement of the film. Its form lies over another that a wider search found at its site. Its form relaxes to another structure in HSE06.", "r²SCAN, whole hole": 1.13, "r²SCAN, half a hole": 1.66, "LAK, whole hole": 1.19}, {"member": "cell 5, site 117, O 70 (InZn)", "r²SCAN, whole hole": 0.84, "r²SCAN, half a hole": 1.32, "LAK, whole hole": 0.86}, {"member": "cell 5, site 126, O 126 (In3)", "r²SCAN, whole hole": 1.19, "r²SCAN, half a hole": 1.62, "LAK, whole hole": 1.24}, {"member": "cell 5, site 99, O 99 (In3)", "r²SCAN, whole hole": 0.82, "r²SCAN, half a hole": 1.17, "LAK, whole hole": 0.88}, {"member": "cell 6, site 152, O 152 (InZn2)", "r²SCAN, whole hole": 1.0, "r²SCAN, half a hole": 1.56, "LAK, whole hole": 1.06}, {"member": "cell 6, site 158, O 90 (In3)", "r²SCAN, whole hole": 0.9, "r²SCAN, half a hole": 1.41, "LAK, whole hole": 0.95}, {"member": "cell 6, site 71, O 71 (InGaZn)", "r²SCAN, whole hole": 1.6, "r²SCAN, half a hole": 2.04, "LAK, whole hole": 1.63}, {"member": "cell 6, site 84, O 106 (In3)", "r²SCAN, whole hole": 1.28, "r²SCAN, half a hole": 1.85, "LAK, whole hole": 1.31}, {"member": "cell 7, site 113, O 87 (In2Ga)", "r²SCAN, whole hole": 0.79, "r²SCAN, half a hole": 1.28, "LAK, whole hole": 0.82}, {"member": "cell 7, site 115, O 95 (In3)", "note": "Its form leaves a lasting rearrangement of the film.", "r²SCAN, whole hole": 0.59, "r²SCAN, half a hole": 1.12, "LAK, whole hole": 0.58}, {"member": "cell 7, site 124, O 134 (InGaZn)", "r²SCAN, whole hole": 0.9, "r²SCAN, half a hole": 1.37, "LAK, whole hole": 0.92}, {"member": "cell 7, site 151, O 157 (In3)", "note": "Its form leaves a lasting rearrangement of the film.", "r²SCAN, whole hole": 1.13, "r²SCAN, half a hole": 1.59, "LAK, whole hole": 1.17}, {"member": "cell 8, site 108, O 115 (In2Zn)", "note": "Its form leaves a lasting rearrangement of the film.", "r²SCAN, whole hole": 1.09, "r²SCAN, half a hole": 1.53, "LAK, whole hole": 1.08}, {"member": "cell 8, site 110, O 89 (In2Zn)", "r²SCAN, whole hole": 0.85, "r²SCAN, half a hole": 1.31, "LAK, whole hole": 0.86}, {"member": "cell 8, site 123, O 83 (In3)", "r²SCAN, whole hole": 0.92, "r²SCAN, half a hole": 1.46, "LAK, whole hole": 0.92}, {"member": "cell 8, site 148, O 148 (InGa2)", "r²SCAN, whole hole": 0.75, "r²SCAN, half a hole": 1.09, "LAK, whole hole": 0.8}], "agreement": {"margin": 0.1, "all methods": {"on_each_member's_sign": {"agree": 32, "disagree": 0}, "on_each_pair's_order": {"agree": 317, "disagree": 1, "too_close_to_tell": 178}}, "r²SCAN, half a hole against r²SCAN, whole hole": {"on_each_member's_sign": {"agree": 32, "disagree": 0}, "on_each_pair's_order": {"agree": 324, "disagree": 0, "too_close_to_tell": 172}, "mean_difference": 0.473, "mean_absolute_difference_as_percent_of_the_mean_size": 48.4, "mean_absolute_difference_in_changes_between_members_as_percent_of_their_mean_size": 29.7}, "LAK, whole hole against r²SCAN, whole hole": {"on_each_member's_sign": {"agree": 32, "disagree": 0}, "on_each_pair's_order": {"agree": 352, "disagree": 0, "too_close_to_tell": 144}, "mean_difference": 0.0219, "mean_absolute_difference_as_percent_of_the_mean_size": 2.8, "mean_absolute_difference_in_changes_between_members_as_percent_of_their_mean_size": 13.0}}}]}